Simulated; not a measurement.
{"formula": "C36H29N3O8", "space_group": "P1", "property": "relaxed structure and formation energy", "method": {"name": "r²SCAN+rVV10", "program": "dft", "known_error": "On molecular and organic crystals with hydrogen in our tests, none with a Hubbard U, it put 14 formation energies 0.1 eV per atom below their measured enthalpies, and made volumes 5% too small, on average. Its competing phases and elements may have used any of our builds. Put on one zero, their energies agreed within 0.13 meV per atom in nine of ten, but about one magnetic run in fifty ended in another state."}, "notes": ["The hull is built from a list of measured and predicted phases of these elements, in the same method. Most of those were relaxed by a learned potential and then loosely by DFT, which in a few left the potential's cell as it was.", "The formation energy leaves out zero-point energy, which matters with so much hydrogen.", "The cohesive energy is relative to free atoms, and not to free molecules.", "An organic compound can lie far above the hull and still keep, since its bonds change only over high barriers.", "The groups are judged by their atoms' distances, and leave out bonds to metals.", "A label such as C1 counts that element's sites, in the structure's order.", "The formation energy is relative to graphite, H₂ molecules, O₂ molecules and N₂ molecules.", "Our list of phases has no other structure of this formula, so none was compared."], "caution": "Some of these results are doubtful; see the notes after them.", "structure": {"cell": {"a": 8.006, "b": 8.113, "c": 11.901, "alpha": 83.12, "beta": 82.37, "gamma": 68.6}, "sites": [["C", "1a", 0, 0, 0], ["C", "1a", 0.012, 0.2094, 0.3419], ["C", "1a", 0.0822, 0.2502, 0.4438], ["C", "1a", 0.0763, 0.1017, 0.9034], ["C", "1a", 0.0781, 0.7757, 0.1487], ["C", "1a", 0.1853, 0.0818, 0.5154], ["C", "1a", 0.1985, 0.8309, 0.8028], ["C", "1a", 0.3292, 0.5565, 0.7027], ["C", "1a", 0.3471, 0.7072, 0.7343], ["C", "1a", 0.358, 0.9666, 0.4541], ["C", "1a", 0.3734, 0.8041, 0.4176], ["C", "1a", 0.3885, 0.2481, 0.1899], ["C", "1a", 0.3818, 0.0195, 0.8045], ["C", "1a", 0.4319, 0.0887, 0.1323], ["C", "1a", 0.4716, 0.4351, 0.6405], ["C", "1a", 0.5059, 0.0217, 0.4336], ["C", "1a", 0.5082, 0.741, 0.7037], ["C", "1a", 0.5052, 0.5408, 0.9792], ["C", "1a", 0.5331, 0.6996, 0.3606], ["C", "1a", 0.529, 0.8935, 0.7356], ["C", "1a", 0.5604, 0.6776, 0.9996], ["C", "1a", 0.6314, 0.465, 0.6099], ["C", "1a", 0.6251, 0.3953, 0.9245], ["C", "1a", 0.6522, 0.6182, 0.6406], ["C", "1a", 0.6663, 0.9172, 0.3771], ["C", "1a", 0.6799, 0.7562, 0.3399], ["C", "1a", 0.6883, 0.9238, 0.7035], ["C", "1a", 0.7357, 0.6695, 0.9639], ["C", "1a", 0.7798, 0.3371, 0.5432], ["C", "1a", 0.8016, 0.3849, 0.8895], ["C", "1a", 0.8133, 0.6518, 0.6092], ["C", "1a", 0.8258, 0.3272, 0.1949], ["C", "1a", 0.8301, 0.8033, 0.6403], ["C", "1a", 0.8555, 0.5235, 0.9093], ["C", "1a", 0.9323, 0.2284, 0.8293], ["C", "1a", 0.9638, 0.5259, 0.5419], ["H", "1a", 0.0247, 0.6879, 0.1147], ["H", "1a", 0.0967, 0.0065, 0.5434], ["H", "1a", 0.1372, 0.179, 0.942], ["H", "1a", 0.1734, 0.3208, 0.4097], ["H", "1a", 0.1991, 0.6987, 0.1898], ["H", "1a", 0.216, 0.1268, 0.5909], ["H", "1a", 0.2041, 0.5335, 0.7273], ["H", "1a", 0.2597, 0.7593, 0.4334], ["H", "1a", 0.3513, 0.0118, 0.1749], ["H", "1a", 0.4041, 0.123, 0.0434], ["H", "1a", 0.3682, 0.5476, 0.0062], ["H", "1a", 0.4582, 0.3171, 0.6153], ["H", "1a", 0.4973, 0.1472, 0.4618], ["H", "1a", 0.4657, 0.7902, 0.0422], ["H", "1a", 0.5419, 0.5737, 0.3331], ["H", "1a", 0.575, 0.0102, 0.1347], ["H", "1a", 0.5819, 0.2891, 0.9082], ["H", "1a", 0.7015, 0.0419, 0.7286], ["H", "1a", 0.7268, 0.4542, 0.1691], ["H", "1a", 0.7808, 0.961, 0.3643], ["H", "1a", 0.7645, 0.2262, 0.2149], ["H", "1a", 0.8048, 0.6734, 0.2965], ["H", "1a", 0.7786, 0.7775, 0.9767], ["H", "1a", 0.8609, 0.1531, 0.7992], ["H", "1a", 0.9359, 0.2854, 0.128], ["H", "1a", 0.9543, 0.8273, 0.6143], ["H", "1a", 0.9913, 0.5197, 0.8806], ["H", "1a", 1.0045, 0.2759, 0.7555], ["H", "1a", 0.9771, 0.8612, 0.2073], ["O", "1a", 0.0644, 0.0657, 0.304], ["O", "1a", 0.0552, 0.8097, 0.8325], ["O", "1a", 0.1073, 0.5466, 0.5136], ["O", "1a", 0.1328, 0.883, 0.056], ["O", "1a", 0.391, 0.1548, 0.8343], ["O", "1a", 0.7708, 0.2011, 0.5146], ["O", "1a", 0.8416, 0.029, 0.0261], ["O", "1a", 0.8938, 0.3551, 0.2945], ["N", "1a", 0.2258, 0.9783, 0.8351], ["N", "1a", 0.3533, 0.3748, 0.2369], ["N", "1a", 0.936, 0.3763, 0.5124]], "relaxed_in": "r²SCAN+rVV10", "before_relaxation": {"source": "a measured one from the Crystallography Open Database", "space_group": "P1", "cell": {"a": 8.087, "b": 8.248, "c": 12.19, "alpha": 83, "beta": 81.9, "gamma": 68.67}, "sites": [["C", "1a", 0, 0, 0], ["C", "1a", 0.001, 0.2163, 0.3484], ["C", "1a", 0.0718, 0.255, 0.4483], ["C", "1a", 0.0745, 0.0984, 0.9029], ["C", "1a", 0.0783, 0.7843, 0.1486], ["C", "1a", 0.1716, 0.0883, 0.518], ["C", "1a", 0.1947, 0.8309, 0.8043], ["C", "1a", 0.3235, 0.5601, 0.7066], ["C", "1a", 0.343, 0.7075, 0.7373], ["C", "1a", 0.3452, 0.9745, 0.4587], ["C", "1a", 0.3615, 0.8136, 0.4244], ["C", "1a", 0.3746, 0.2478, 0.1891], ["C", "1a", 0.3787, 0.0151, 0.8053], ["C", "1a", 0.4267, 0.0859, 0.1358], ["C", "1a", 0.465, 0.4394, 0.6445], ["C", "1a", 0.492, 0.0288, 0.4394], ["C", "1a", 0.5036, 0.7399, 0.7067], ["C", "1a", 0.5089, 0.536, 0.9776], ["C", "1a", 0.5223, 0.7093, 0.3701], ["C", "1a", 0.5255, 0.8897, 0.7376], ["C", "1a", 0.5669, 0.6688, 0.9964], ["C", "1a", 0.6235, 0.4687, 0.6141], ["C", "1a", 0.626, 0.3906, 0.9242], ["C", "1a", 0.6456, 0.6189, 0.6441], ["C", "1a", 0.6532, 0.9244, 0.3854], ["C", "1a", 0.6683, 0.7651, 0.3505], ["C", "1a", 0.6837, 0.9187, 0.7057], ["C", "1a", 0.7413, 0.6575, 0.9609], ["C", "1a", 0.7708, 0.3416, 0.5476], ["C", "1a", 0.8019, 0.3775, 0.8897], ["C", "1a", 0.8068, 0.6512, 0.6125], ["C", "1a", 0.8184, 0.336, 0.2047], ["C", "1a", 0.8246, 0.7991, 0.6429], ["C", "1a", 0.8584, 0.5117, 0.9077], ["C", "1a", 0.9301, 0.2202, 0.8313], ["C", "1a", 0.9558, 0.526, 0.5459], ["H", "1a", 0.0152, 0.7165, 0.1236], ["H", "1a", 0.0927, 0.0192, 0.5392], ["H", "1a", 0.1251, 0.1734, 0.9356], ["H", "1a", 0.1598, 0.313, 0.4185], ["H", "1a", 0.1841, 0.7048, 0.1828], ["H", "1a", 0.1972, 0.1218, 0.5873], ["H", "1a", 0.2144, 0.5401, 0.7274], ["H", "1a", 0.2628, 0.7748, 0.438], ["H", "1a", 0.371, 0.0082, 0.1799], ["H", "1a", 0.3874, 0.1111, 0.0611], ["H", "1a", 0.3892, 0.5444, 0.0011], ["H", "1a", 0.4515, 0.338, 0.6235], ["H", "1a", 0.4823, 0.1377, 0.4632], ["H", "1a", 0.4872, 0.767, 0.0334], ["H", "1a", 0.5324, 0.6003, 0.3465], ["H", "1a", 0.5568, 0.0293, 0.1304], ["H", "1a", 0.5858, 0.3004, 0.9115], ["H", "1a", 0.6974, 0.0201, 0.7264], ["H", "1a", 0.7282, 0.4459, 0.1797], ["H", "1a", 0.7525, 0.9625, 0.3726], ["H", "1a", 0.7642, 0.2461, 0.223], ["H", "1a", 0.7775, 0.6943, 0.3135], ["H", "1a", 0.7809, 0.7486, 0.9728], ["H", "1a", 0.8614, 0.1534, 0.8098], ["H", "1a", 0.9164, 0.299, 0.1454], ["H", "1a", 0.9328, 0.8205, 0.6212], ["H", "1a", 0.9778, 0.5041, 0.8836], ["H", "1a", 0.9885, 0.2613, 0.7624], ["H", "1a", 0.999, 0.8631, 0.2033], ["O", "1a", 0.0506, 0.0754, 0.3121], ["O", "1a", 0.0524, 0.8106, 0.8329], ["O", "1a", 0.0985, 0.545, 0.5185], ["O", "1a", 0.1329, 0.8861, 0.054], ["O", "1a", 0.3892, 0.1476, 0.8337], ["O", "1a", 0.7604, 0.2087, 0.5204], ["O", "1a", 0.8434, 0.0288, 0.0273], ["O", "1a", 0.8868, 0.3612, 0.302], ["N", "1a", 0.2229, 0.9758, 0.8356], ["N", "1a", 0.3351, 0.3745, 0.2328], ["N", "1a", 0.9268, 0.3798, 0.5165]]}}, "values": {"formation_energy_eV_per_atom": -0.214, "energy_above_hull_meV_per_atom": 200, "cohesive_energy_eV_per_atom": 5.25, "band_gap_eV": 1.58, "gap_is_direct": true, "least_direct_gap_eV": 1.58, "density_g_per_cm3": 1.47, "volume_Å3_per_atom": 9.36, "magnetic_order": "none", "covalent_groups_of_non_metals_per_formula_unit": {"C34H26N2O8": 1, "C2H3N": 1}, "dimensions_of_bonding": 0, "is_polar": true, "nearest_neighbours_Å": {"C–H": 1.08, "C–N": 1.15, "C–O": 1.21, "C–C": 1.38}, "neighbours": {"C1 and C2": "2 O at 1.21 to 1.33 Å (124 to 125° apart) and 1 C at 1.52 to 1.53 Å", "C3 and C4": "1 H at 1.09 Å, 1 N at 1.47 Å and 2 C at 1.52 to 1.54 Å", "C5 and C32": "3 H at 1.08 to 1.09 Å and 1 O at 1.44 to 1.45 Å", "C6 and C35": "2 H at 1.09 to 1.10 Å (108° apart) and 2 C at 1.51 to 1.54 Å (C–C–C 113 to 114°)", "C7, C13, C29 and C36": "1 O at 1.22 Å, 1 N at 1.39 to 1.40 Å and 1 C at 1.47 to 1.48 Å", "C8, C11, C15, C16, C18, C19, C21, C23, C25, C26, C27, C28, C33 and C34": "1 H at 1.08 to 1.09 Å and 2 C at 1.38 to 1.40 Å (C–C–C 120 to 121°)", "C9, C10, C17, C20, C22, C24, C30 and C31": "3 C at 1.38 to 1.51 Å", "C12": "1 N at 1.15 Å and 1 C at 1.44 Å (N–C–C 179°)", "C14": "3 H at 1.09 Å and 1 C at 1.44 Å", "H1, H2, H3, H4, H5, H6, H7, H8, H9, H10, H11, H12, H13, H14, H15, H16, H17, H18, H19, H20, H21, H22, H23, H24, H25, H26, H27, H28 and H29": "1 C at 1.08 to 1.10 Å", "O1, O2, O3, O5, O6 and O7": "1 C at 1.21 to 1.22 Å", "O4 and O8": "2 C at 1.33 to 1.45 Å (115 to 116° apart)", "N1 and N3": "3 C at 1.39 to 1.47 Å", "N2": "1 C at 1.15 Å"}, "lowest_mixture_of_other_formulas": [{"formula": "C", "share_of_atoms": 0.461}, {"formula": "NH3·H2O", "space_group": "Pbca", "share_of_atoms": 0.276, "formation_energy_eV_per_atom": -0.675}, {"formula": "H2O", "space_group": "R-3", "share_of_atoms": 0.197, "formation_energy_eV_per_atom": -1.067, "structure_is_from": "the Materials Project"}, {"formula": "CH4", "space_group": "I-43m", "share_of_atoms": 0.066, "formation_energy_eV_per_atom": -0.258, "structure_is_from": "the Materials Project"}], "energy_above_that_mixture_meV_per_atom": 200}, "measured": ["Measured at 120 K: a = 8.087 Å, b = 8.248 Å, c = 12.190 Å, α = 83.00°, β = 81.90° and γ = 68.67° (Journal of Organic Chemistry, 2006; COD 4021949). The relaxed volume is 4.9% smaller. In the measured cell, the relaxed fractional coordinates put every atom but H within 0.15 Å of its measured place, and every H within 0.28 Å. A measured place of H is often rough, above all where it was found with X-rays, which hardly see H and put it too near the atom that it is bonded to."], "notes_on_the_results": {"notes": ["DFT reaches this structure both by itself and after a learned potential has taken the relaxation's first steps. No distortion of lower symmetry was looked for, except any that an order of spins or orbitals brings, so the crystal may be unstable against one.", "The strongest bonds, judged by their lengths, form separate C₃₄H₂₆O₈N₂ and C₂H₃N groups, and the shortest contact between those is H–H at 2.11 Å. That joins two of one kind of part, and not parts of different kinds. Between atoms other than H it is C–O at 3.07 Å.", "No moments survive from a start with parallel spins.", "The band gap is direct, at Γ. The valence bands are as high at the zone-boundary point k = (0, 0.5, 0.5), to within 0.01 eV. Here k is in the reciprocal axes of the conventional cell.", "In our tests on crystals of molecules, so narrow a gap in r²SCAN+rVV10 was typically 25 to 40% narrower than HSE06's, which may itself be too narrow."]}, "run_times": {"relaxation_and_ground_state": ["The learned potential PET-MAD, first guess at the structure, which DFT may not use (76 atoms): 2.0 min on 4 vCPUs (AMD EPYC).", "r²SCAN+rVV10 single point, 2 runs (76 atoms, spin-polarised): 31 s (12 k-points) and 41 s (18 k-points) on 16 vCPUs (Intel Xeon).", "r²SCAN+rVV10 relaxation, 4 runs (76 atoms): from 30 s (18 k-points, 2 steps) to 74 s (60 k-points, 2 steps) on 16 vCPUs (Intel Xeon), summing to 3.9 min.", "r²SCAN+rVV10 single point with band energies, 2 runs (76 atoms, 18 k-points): 28 s (bands at 22 k-points) and 1.8 min (bands at 95 k-points) on 16 vCPUs (Intel Xeon).", "Together these used 2.1 vCPU-hours."]}}